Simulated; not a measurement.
{"formula": "Mn2Co2NiPtAl2", "space_group": "P-4m2", "property": "electric field gradients and quadrupole couplings", "method": {"name": "r²SCAN", "program": "our DFT code", "known_error": "These runs use our DFT code's usual PAW data, as the ground state did."}, "notes": ["The gradients are for atoms at rest. Vzz is the tensor's principal value of largest size. A coupling is the size of eQVzz/h, for the isotope's tabulated quadrupole moment Q (Stone, IAEA, INDC(NDS)-0833, 2021). A site's number counts its element's sites in the structure's order.", "Spin–orbit coupling is left out, which can move the gradients at and beside Pt. In our tests it moved some heavy elements' by next to nothing, and Bi's in Bi₂Se₃ by over half.", "We haven't compared a gradient at Pt with measurement, so the known error doesn't cover it.", "The gradients are those of the magnetic state, whose order, uneven filling of the orbitals or slight distortion can give a site a gradient or an asymmetry that the structure's symmetry forbids. Where it makes a site's atoms differ, the largest is given. An NQR line leaves out the hyperfine field of that order, which would split it.", "The remaining notes are on the crystal's structure and ground state.", "r²SCAN puts the magnetic metals Cr, Fe and Co too low in energy beside many of their compounds, so one that has been made can seem unstable, most of all where that element is among its competing phases.", "r²SCAN can give a metal moments that are too large, or that the real one lacks, and can choose the wrong order."], "values": {"sites": {"Mn": {"Vzz_1e21_V_per_m2": 1.24, "asymmetry": 0.78, "isotope": "55Mn", "quadrupole_coupling_size_MHz": 9.89, "highest_NQR_line_MHz": 2.71}, "Co1": {"Vzz_1e21_V_per_m2": -0.12, "asymmetry": 0.0, "isotope": "59Co", "quadrupole_coupling_size_MHz": 1.22, "highest_NQR_line_MHz": 0.262}, "Co2": {"Vzz_1e21_V_per_m2": 1.16, "asymmetry": 0.0, "isotope": "59Co", "quadrupole_coupling_size_MHz": 11.7, "highest_NQR_line_MHz": 2.52}, "Ni": {"Vzz_1e21_V_per_m2": -0.23, "asymmetry": 0.0, "isotope": "61Ni", "quadrupole_coupling_size_MHz": 0.91, "highest_NQR_line_MHz": 0.455}, "Pt": {"Vzz_1e21_V_per_m2": 0.8, "asymmetry": 0.0, "Vzz_axis": "along c"}, "Al": {"Vzz_1e21_V_per_m2": 0.52, "asymmetry": 0.62, "isotope": "27Al", "quadrupole_coupling_size_MHz": 1.85, "highest_NQR_line_MHz": 0.521}}}, "structure": {"cell": {"a": 4.127, "c": 5.878}, "sites": [["Mn", "2g", 0, 0.5, 0.2367], ["Co", "1a", 0, 0, 0], ["Co", "1c", 0.5, 0.5, 0.5], ["Ni", "1b", 0.5, 0.5, 0], ["Pt", "1d", 0, 0, 0.5], ["Al", "2g", 0, 0.5, 0.7569]], "relaxed_in": "r²SCAN", "starting_structure": "a calculated one from the Open Quantum Materials Database"}, "ground_state": {"method": "r²SCAN", "program": "our DFT code", "energy_above_hull_meV_per_atom": 8, "magnetic_order": "ferromagnetic"}, "notes_on_the_results": {"notes": ["By Löwdin's projections in our DFT code, Pt's d orbitals hold 9.03 electrons, and dxy + dx²−y² − (dxz + dyz)/2 − dz² is +0.01, with z along the axis of Vzz. These counts move charge from anions to cations, so they compare only between sites with like neighbours, and to about 0.03 electron. A positive imbalance makes Vzz more positive, but uneven p orbitals, which aren't counted, often outweigh it.", "The gradient at Pt is what is left of large parts that cancel.", "The gradient at Ni is less sure than the known error says. In our repeats of gradients over 0.3 × 10²¹ V/m² that passed our other checks, our DFT code's and VASP's sizes differed by over a quarter at 17 of 48 sites of Ni, against 4% of the sites of most other elements.", "At Mn, Co1, Co2, Ni and Al, a coarser mesh of k-points may change the gradient by up to a quarter, or by 0.04 × 10²¹ V/m² where it is small."]}, "run_times": {"this_property": ["Our DFT code, r²SCAN single point with electric field gradients (8 atoms, 3,920 k-points, spin-polarised): 43 s on 16 vCPUs (Intel Xeon).", "Our DFT code, r²SCAN single point with electric field gradients on a coarser k-mesh as a check (8 atoms, 1,792 k-points, spin-polarised): 4.2 min on 4 vCPUs (Intel Xeon).", "Our DFT code, r²SCAN single point (8 atoms, 864 k-points, spin-polarised): 1.7 min on 4 vCPUs (AMD EPYC).", "Together these used 35 vCPU-minutes."]}}